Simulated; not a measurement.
{"series": "A molecule breaks one of a surface atom's bonds (the etchant: Cl₂; the proton's relay: none; the surface: Si(100)-(2×1), with one Cl on each dimer atom; the site: 1; the atom's end groups: Cl; the atom's bonds to the solid: 3; the reacting element: C; the kind of bond: one to the solid)", "what_changes": "the bond", "about": "These values are gathered from the members' own records, and the series may have further members that aren't given here. A pair of members is compared in the methods that have both. The methods disagree on it if two put it in opposite orders, each by more than any stated margin, and it's otherwise too close to tell if one is within that margin. Signs are counted likewise. A percentage is null where the mean size is within the margin. Agreement between methods doesn't show that they're right.", "quantities": [{"quantity": "the adsorption energy, in eV", "methods_and_checks": ["Plane-wave PAW DFT on slabs in VASP 6.6.1, with no zero-point terms. A learned potential proposed the structures, r²SCAN+rVV10 converged them, and any other method is a single point on those. Where 17 saddles from the same search were set against experiments, mostly for small molecules on silicon and metals, r²SCAN+rVV10's energy from the gas was off by 0.38 eV on average (70% of their mean size), and too low in 16. Against seven measured activation energies of eliminations from silanes, halodisilanes and germanes in the gas, r²SCAN+rVV10 with zero-point terms was off by 0.18 eV on average (8%), and missed our mark on the changes between like reactions (0.28 eV off, or about 100% of their mean size). On those molecules ωB97M-V (7%) and CCSD(T) (5%) met our marks. The highest step of one atom's removal didn't predict the measured activation energies of eight whole etches of Si and SiO₂, and missed our mark. Three of those, all by halogens or their atoms, had a stage for which no path to a stable product was found, and the other five were off by 0.8 eV on average (about 80%). These checks, and any counts of repeated searches, are from calculations in our DFT code, another code. The quickest 26 of 28 steps that were searched afresh in both codes had the same sort of outcome, though in one a search found only a part of the path. Their r²SCAN+rVV10 barriers and other energies differed by a mean 0.018 eV (under 2%), and by at most 0.05 eV but for two reaction energies (0.13 and 0.28 eV), whose searches probably found different products. The other 2 weren't compared. RPBE has no dispersion term, so can put a state that dispersion binds, as it does a large adsorbed molecule, far too high. The methods' agreement is therefore also counted without it."], "members": [{"member": "to *Si (a back bond)", "note": "Its own record lists a doubt. A search for the etchant's first reaction there has a record of its own.", "r²SCAN+rVV10": -0.21, "HSE06-D3(BJ)": -0.2, "rev-vdW-DF2": -0.2, "RPBE": 0.12}, {"member": "to *SiCl (a dimer bond)", "note": "Its own record lists a doubt. A search for the etchant's first reaction there has a record of its own.", "r²SCAN+rVV10": -0.19, "HSE06-D3(BJ)": -0.19, "rev-vdW-DF2": -0.18, "RPBE": 0.12}], "agreement": {"margin": 0.03, "all methods but RPBE": {"on_each_member's_sign": {"agree": 2, "disagree": 0}, "on_each_pair's_order": {"agree": 0, "disagree": 0, "too_close_to_tell": 1}}, "all methods": {"on_each_member's_sign": {"agree": 0, "disagree": 2}, "on_each_pair's_order": {"agree": 0, "disagree": 0, "too_close_to_tell": 1}}, "HSE06-D3(BJ) against r²SCAN+rVV10": {"on_each_member's_sign": {"agree": 2, "disagree": 0}, "on_each_pair's_order": {"agree": 0, "disagree": 0, "too_close_to_tell": 1}, "mean_difference": 0.005, "mean_absolute_difference_as_percent_of_the_mean_size": 2.5, "mean_absolute_difference_in_changes_between_members_as_percent_of_their_mean_size": null}, "rev-vdW-DF2 against r²SCAN+rVV10": {"on_each_member's_sign": {"agree": 2, "disagree": 0}, "on_each_pair's_order": {"agree": 0, "disagree": 0, "too_close_to_tell": 1}, "mean_difference": 0.01, "mean_absolute_difference_as_percent_of_the_mean_size": 5.0, "mean_absolute_difference_in_changes_between_members_as_percent_of_their_mean_size": null}, "RPBE against r²SCAN+rVV10": {"on_each_member's_sign": {"agree": 0, "disagree": 2}, "on_each_pair's_order": {"agree": 0, "disagree": 0, "too_close_to_tell": 1}, "mean_difference": 0.32, "mean_absolute_difference_as_percent_of_the_mean_size": 160.0, "mean_absolute_difference_in_changes_between_members_as_percent_of_their_mean_size": null}}}, {"quantity": "the reaction energy, in eV", "methods_and_checks": ["Plane-wave PAW DFT on slabs in VASP 6.6.1, with no zero-point terms. A learned potential proposed the structures, r²SCAN+rVV10 converged them, and any other method is a single point on those. Where 17 saddles from the same search were set against experiments, mostly for small molecules on silicon and metals, r²SCAN+rVV10's energy from the gas was off by 0.38 eV on average (70% of their mean size), and too low in 16. Against seven measured activation energies of eliminations from silanes, halodisilanes and germanes in the gas, r²SCAN+rVV10 with zero-point terms was off by 0.18 eV on average (8%), and missed our mark on the changes between like reactions (0.28 eV off, or about 100% of their mean size). On those molecules ωB97M-V (7%) and CCSD(T) (5%) met our marks. The highest step of one atom's removal didn't predict the measured activation energies of eight whole etches of Si and SiO₂, and missed our mark. Three of those, all by halogens or their atoms, had a stage for which no path to a stable product was found, and the other five were off by 0.8 eV on average (about 80%). These checks, and any counts of repeated searches, are from calculations in our DFT code, another code. The quickest 26 of 28 steps that were searched afresh in both codes had the same sort of outcome, though in one a search found only a part of the path. Their r²SCAN+rVV10 barriers and other energies differed by a mean 0.018 eV (under 2%), and by at most 0.05 eV but for two reaction energies (0.13 and 0.28 eV), whose searches probably found different products. The other 2 weren't compared. RPBE has no dispersion term, so can put a state that dispersion binds, as it does a large adsorbed molecule, far too high. The methods' agreement is therefore also counted without it."], "members": [{"member": "to *Si (a back bond)", "note": "Its own record lists a doubt. A search for the etchant's first reaction there has a record of its own.", "r²SCAN+rVV10": -0.39, "HSE06-D3(BJ)": -0.34, "rev-vdW-DF2": -0.38, "RPBE": 1.08}, {"member": "to *SiCl (a dimer bond)", "note": "Its own record lists a doubt. A search for the etchant's first reaction there has a record of its own.", "r²SCAN+rVV10": -1.28, "HSE06-D3(BJ)": -1.26, "rev-vdW-DF2": -1.22, "RPBE": 0.2}], "agreement": {"margin": 0.03, "all methods but RPBE": {"on_each_member's_sign": {"agree": 2, "disagree": 0}, "on_each_pair's_order": {"agree": 1, "disagree": 0}}, "all methods": {"on_each_member's_sign": {"agree": 0, "disagree": 2}, "on_each_pair's_order": {"agree": 1, "disagree": 0}}, "HSE06-D3(BJ) against r²SCAN+rVV10": {"on_each_member's_sign": {"agree": 2, "disagree": 0}, "on_each_pair's_order": {"agree": 1, "disagree": 0}, "mean_difference": 0.035, "mean_absolute_difference_as_percent_of_the_mean_size": 4.2, "mean_absolute_difference_in_changes_between_members_as_percent_of_their_mean_size": 3.4}, "rev-vdW-DF2 against r²SCAN+rVV10": {"on_each_member's_sign": {"agree": 2, "disagree": 0}, "on_each_pair's_order": {"agree": 1, "disagree": 0}, "mean_difference": 0.035, "mean_absolute_difference_as_percent_of_the_mean_size": 4.2, "mean_absolute_difference_in_changes_between_members_as_percent_of_their_mean_size": 5.6}, "RPBE against r²SCAN+rVV10": {"on_each_member's_sign": {"agree": 0, "disagree": 2}, "on_each_pair's_order": {"agree": 1, "disagree": 0}, "mean_difference": 1.48, "mean_absolute_difference_as_percent_of_the_mean_size": 176.6, "mean_absolute_difference_in_changes_between_members_as_percent_of_their_mean_size": 1.1}}}]}